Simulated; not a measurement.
{"formula": "YAg2SbS4", "space_group": "P2/m", "property": "spin–orbit splittings at the band edges", "method": {"name": "r²SCAN with spin–orbit coupling", "program": "dft", "known_error": "In our tests on 11 semiconductors with no atom heavier than tellurium, r²SCAN's split-off energies were typically 5% under the measured ones (in Carrier and Wei, arXiv:cond-mat/0403409), while its gaps are usually too narrow, and its spin splittings have had only one test against measurement (Sakano et al., arXiv:1205.3005)."}, "notes": ["The bands, and so the gap, were made self-consistent with spin–orbit coupling, with no atom moved.", "The crystal has an inversion, which with time reversal keeps every level twofold, so no band's spins are split.", "Coordinates of k are in the reciprocal axes of the conventional cell.", "The remaining notes are on the crystal's structure and ground state.", "r²SCAN puts Cu's and Ag's filled d levels too high, so such a compound's gap is typically 0.6 to 1.1 eV too narrow, and can close."], "structure": {"cell": {"a": 6.645, "b": 3.972, "c": 6.937, "beta": 110.98}, "sites": [["Ag", "1a", 0, 0, 0], ["Ag", "1f", 0, 0.5, 0.5], ["Y", "1e", 0.5, 0.5, 0], ["Sb", "1g", 0.5, 0, 0.5], ["S", "2m", 0.259, 0, 0.7496], ["S", "2n", 0.2531, 0.5, 0.2466]], "relaxed_in": "r²SCAN", "starting_structure": "a calculated one from the Alexandria database"}, "values": {"r²SCAN_gap_without_the_coupling_eV": 0.5, "r²SCAN_gap_with_the_coupling_eV": 0.47, "valence_top_at": "zone-boundary point k = (0, 0.5, 0)", "conduction_bottom_at": "zone-boundary point k = (0, 0, 0.5)", "valence_spin_splitting_meV": 0, "valence_spin_splitting_coefficient_α_eV_Å": 0, "conduction_spin_splitting_meV": 0, "conduction_spin_splitting_coefficient_α_eV_Å": 0}, "ground_state": {"method": "r²SCAN", "program": "dft", "energy_above_hull_meV_per_atom": 53, "magnetic_order": "none"}, "notes_on_the_results": {"notes": ["Without the coupling, neither edge is a threefold level that lies clear of the other bands, so no split-off energy is given."]}, "run_times": {"this_property": ["r²SCAN+SOC single point with band energies (8 atoms, 96 k-points, with a search for the band edges over many further k-points): 10 s on 16 vCPUs (AMD EPYC)."]}}